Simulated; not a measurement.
{"formula": "Sc3AsS2", "space_group": "P-3m1", "property": "relaxed structure and formation energy", "method": {"name": "r²SCAN", "program": "dft", "known_error": "On compounds other than oxides and halides in our tests, it missed measured formation enthalpies by 0.06 eV per atom and volumes by 1.6% on average. Its competing phases and elements may have used any of our builds. Put on one zero, their energies agreed within 0.13 meV per atom in nine of ten, but about one magnetic run in fifty ended in another state."}, "notes": ["A learned potential took the relaxation's first steps, and DFT finished it. No distortion of lower symmetry was looked for, except any that an order of spins or orbitals brings, so the crystal may be unstable against one.", "The hull is built from a list of measured and predicted phases of these elements, in the same method. Most of those were relaxed by a learned potential and then loosely by DFT, which in a few left the potential's cell as it was.", "In our tests the cohesive energies of 22 transition metals missed by 0.4 eV per atom on average, and a compound carries its elements' errors in proportion.", "The states at the Fermi level are averaged over about 0.1 eV.", "A label such as Sc1 counts that element's sites, in the structure's order.", "The formation energy is relative to hcp Sc (ferromagnetic in r²SCAN, unlike the real metal; the moments lower that metal by about 40 meV per Sc atom), black As (not its usual form) and orthorhombic S₈."], "values": {"formation_energy_eV_per_atom": -1.947, "energy_above_hull_meV_per_atom": 13, "cohesive_energy_eV_per_atom": 5.42, "band_gap_eV": 0.0, "states_at_fermi_level_per_eV_per_atom": 0.45, "unenhanced_sommerfeld_coefficient_mJ_per_K2_per_mol_of_atoms": 1.06, "density_g_per_cm3": 4.07, "volume_Å3_per_atom": 18.62, "magnetic_order": "none", "dimensions_of_bonding": 3, "is_polar": false, "nearest_neighbours_Å": {"Sc–S": 2.63, "Sc–As": 2.67}, "neighbours": {"Sc1": "6 S at 2.63 Å [ScS₆ octahedron]", "Sc2": "3 S at 2.65 Å and 3 As at 2.67 Å [ScS₃As₃ octahedron]", "As": "6 Sc at 2.67 Å", "S": "6 Sc (3 at 2.63 and 3 at 2.65 Å)"}, "shortest_distances_of_other_pairs_Å": {"Sc–Sc": 3.71}, "lowest_mixture_of_other_formulas": [{"formula": "ScS", "space_group": "P6_3/mmc", "share_of_atoms": 0.5, "formation_energy_eV_per_atom": -2.123, "structure_is_by_analogy": true}, {"formula": "Sc3As2S", "space_group": "Immm", "share_of_atoms": 0.5, "formation_energy_eV_per_atom": -1.797, "structure_is_from": "OQMD"}], "energy_above_that_mixture_meV_per_atom": 13}, "structure": {"cell": {"a": 3.751, "c": 9.17}, "sites": [["Sc", "1a", 0, 0, 0], ["Sc", "2d", "1/3", "2/3", 0.3289], ["As", "1b", 0, 0, 0.5], ["S", "2d", "1/3", "2/3", 0.838]], "relaxed_in": "r²SCAN", "before_relaxation": {"source": "a calculated one from the Open Quantum Materials Database", "space_group": "P-3m1", "cell": {"a": 3.756, "c": 9.171}, "sites": [["Sc", "1a", 0, 0, 0], ["Sc", "2d", "1/3", "2/3", 0.3273], ["As", "1b", 0, 0, 0.5], ["S", "2d", "1/3", "2/3", 0.8381]]}}, "notes_on_the_results": {"notes": ["Through its 6 S, Sc1 shares edges with 12 Sc, and corners with 6 Sc (Sc–S–Sc 179°). Through its 3 As and 3 S, Sc2 shares edges with 12 Sc, and corners with 6 Sc (Sc–S/As–Sc 179 to 180°).", "Another structure of this formula, one from Alexandria in space group Immm, lies 7 meV per atom below the crystal. That structure has a formation energy of −1.953 eV per atom and 18.6 Å³ per atom, and is listed with 6 atoms in its primitive cell. On its own mesh of k-points, that structure's gap is zero in r²SCAN.", "No lower state came from starting with parallel or opposed spins."]}, "run_times": {"relaxation_and_ground_state": ["The learned potential PET-MAD, first guess at the structure, which DFT may not use (6 atoms): 11 s on 4 vCPUs (Intel Xeon).", "r²SCAN single point, 7 runs: from 8 s (6 atoms, 400 k-points, spin-polarised, light settings) to 30 s (12 atoms, 200 k-points, spin-polarised, light settings) on 4 vCPUs, summing to 1.7 min.", "r²SCAN single point, 2 runs (12 atoms, 200 k-points, spin-polarised, light settings): 9 to 11 s each on 16 vCPUs (AMD EPYC).", "r²SCAN relaxation (6 atoms, 400 k-points, 5 steps): 22 s on 4 vCPUs (Intel Xeon).", "r²SCAN single point with band energies (6 atoms, 540 k-points, bands at 202 k-points): 31 s on 4 vCPUs (Intel Xeon).", "Together these used 16 vCPU-minutes."]}}